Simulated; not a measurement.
{"formula": "TiCoSi", "space_group": "Pnma", "property": "electron–phonon coupling and superconductivity", "method": {"name": "An attempt at harmonic phonons and their coupling to the electrons by linear response in r²SCAN, without spin–orbit coupling, and then at the isotropic Eliashberg equations, with an assumed μ* of 0.13, the conventional value (arXiv:cond-mat/9604124), which we take at the phonons' root mean square energy", "program": "dft", "known_error": "In our tests on 39 superconductors it gave 0.3 to 5.5 times the measured transition temperature, and typically 1.3 times, on 20 its λ was typically 1.5 times the value inferred from experiment, and a few metals that hardly superconduct, or don't, got transitions of up to 12 K."}, "notes": ["Spin fluctuations are left out, and if they are strong here they would lower the transition, or remove it.", "The remaining notes are on the crystal's structure and ground state.", "r²SCAN can give a metal moments that are too large, or that the real one lacks, and can choose the wrong order."], "caution": "Some of these results are doubtful; see the notes after them.", "structure": {"cell": {"a": 6.064, "b": 3.732, "c": 6.822}, "sites": [["Ti", "4c", 0.0109, 0.25, 0.1922], ["Co", "4c", 0.1498, 0.25, 0.5626], ["Si", "4c", 0.276, 0.25, 0.8856]], "relaxed_in": "r²SCAN", "starting_structure": "a calculated one from the Materials Project"}, "values": {"electron_phonon_coupling_lambda": null, "superconducting_temperature_K": null}, "ground_state": {"method": "r²SCAN", "program": "dft", "energy_above_hull_meV_per_atom": 0, "magnetic_order": "ferromagnetic"}, "notes_on_the_results": {"notes": ["No value is given. The ground state has moments, which a run in PBEsol didn't keep, and this calculation is of the crystal without them.", "The run's numbers follow all the same. They may be far off.", "The DFT code relaxed the crystal again in r²SCAN, where its volume is 0.6% smaller. Linear response gave its harmonic phonons and their coupling to the electrons, on a mesh that stands for a supercell 11 Å wide. The electrons' smearing of 0.4 eV, with which the phonons were calculated, can hide a weak charge-density wave. For the sums over the Fermi surface, the phonons and their coupling were interpolated onto a much denser mesh.", "Coupling: λ = 0.51, with 0.77 states per eV per atom at r²SCAN's Fermi level. The phonons that couple have a logarithmic mean of 23.7 meV and a root mean square of 27.7 meV, so λ⟨ω²⟩ = 394 meV². That product goes inversely as the mass of the atoms that move, so it weighs light atoms most, and compares the strength of scattering only between crystals of like masses. The highest phonon is 57.2 meV.", "Phonons under 23.7 meV give half of λ. By wavevector, the 46% of the zone that couples most strongly gives half. The three lowest of the 36 branches give 21%. By the atoms that move, Ti gives 0.21, Co gives 0.19 and Si gives 0.11.", "Transition: the isotropic Eliashberg equations give 2.0 K with an assumed repulsion of μ* = 0.13 at the phonons' root mean square energy, 3.4 K with 0.10 and 1.1 K with 0.16. McMillan's formula gives 2.3 K, and Allen and Dynes's 2.3 K.", "The anisotropic equations, which let the gap vary over the Fermi surface as it can in a clean crystal, and follow the density of states away from the Fermi level, give 2.8 K. At a quarter of that temperature, the middle 90% of the states at the Fermi level have gaps of 0.27 to 0.62 meV, a spread of 93% of their mean.", "The coupling makes the electrons 1 + λ = 1.51 times as heavy, and with that their heat capacity over the temperature is γ = 8.21 mJ/(mol K²) per formula unit. The bands alone give a plasma energy of E = 2.6 eV and a Fermi speed of v = 0.21 × 10⁶ m/s, in the mean over directions. Without defects, the London penetration depth is then ħc√(1 + λ)/E = 92 nm. Mitrović's fit gives a superconducting gap of Δ = 0.31 meV for the isotropic transition, and so a coherence length of ħv/(πΔ(1 + λ)) = 94.1 nm.", "With an eighth of the points on the mesh for the Fermi surface, λ comes out within 1%, and the transition within 0.1 K. The full mesh's density of states is within 3% of the converged one. The phonons' own mesh wasn't refined. At q = (0, 0, 0.5), q = (0, 0.5, 0), q = (0, 0.5, 0.5), q = (0.5, 0, 0.5), q = (0.5, 0.5, 0) and q = (0.5, 0.5, 0.5) in the reciprocal axes of the cell that is given, where a distortion would double the primitive cell, the phonons are merely interpolated, so an instability there could be missed.", "The remaining notes are on the crystal's structure and ground state.", "Learned potentials relaxed some other structures of this formula and put them higher, and DFT didn't calculate them, so one may still be lower."]}, "run_times": {"this_property": ["r²SCAN single point, 2 runs (12 atoms): 9 s (60 k-points) and 33 s (588 k-points) on 4 vCPUs (Intel Xeon).", "r²SCAN relaxation (12 atoms, 240 k-points, 6 steps): 11 s on 16 vCPUs (Intel Xeon).", "r²SCAN DFPT electron–phonon coupling with its ground state, Boltzmann resistivity and Eliashberg equations (12 atoms, 324 k-points, 12-point q-mesh, 6,144-point fine k- and q-mesh): 71 min on 60 vCPUs (Intel Xeon).", "Together these used 71 vCPU-hours."]}}